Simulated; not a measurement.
{"formula": "Cu2Ti3O8", "space_group": "C2/m", "property": "lattice thermal conductivity", "of": {"temperature_K": 600}, "method": {"name": "the phonons' Boltzmann equation with three-phonon, four-phonon and isotope scattering but none by spins, and wave-like tunnelling between branches, on forces from r²SCAN", "program": "The DFT code, phono3py 4.13 and FourPhonon 1.3, with our own scripts for the force constants", "known_error": "In our tests near 300 K, some in PBEsol, crystals that were too anharmonic for this method or had imaginary modes came out at 0.3 to 4 times the measured value."}, "notes": ["The crystal is taken as perfectly ordered, and any mixing of its elements on one kind of site, as in a solid solution, would usually lower the conductivity, and greatly if their masses differ widely.", "The forces are those of the antiferromagnetic state that was calculated, at 0 K. Heat that the spins carry is left out, and so is their scattering of phonons. That scattering would lower the lattice's part, above all where the spins are disordered. In our test at 300 K, MnF₂, MnO and MnTe, and NiO and Fe₂O₃ with a U, came out at 0.7 to 1.4 times their measured conductivities, but Cr₂O₃ at 3.4 times.", "An element's sites are numbered in the order in which the structure lists them.", "Wavevectors q are in the reciprocal axes of the conventional cell.", "The remaining notes are on the crystal's structure and ground state.", "r²SCAN can choose the wrong magnetic order, or give one to a crystal that really has none."], "caution": "Some of these results are doubtful; see the notes after them.", "structure": {"cell": {"a": 9.652, "b": 5.802, "c": 5.111, "beta": 99.85}, "sites": [["Cu", "4i", 0.2796, 0, 0.9474], ["Ti", "2a", 0, 0, 0], ["Ti", "4h", 0, 0.263, 0.5], ["O", "4i", 0.099, 0, 0.3549], ["O", "4i", 0.3956, 0, 0.62], ["O", "8j", 0.1223, 0.2313, 0.8633]], "relaxed_in": "r²SCAN", "starting_structure": "a calculated one from the Open Quantum Materials Database"}, "values": {"conductivity_W_per_m_K": null}, "ground_state": {"method": "r²SCAN", "program": "dft", "energy_above_hull_meV_per_atom": 92, "magnetic_order": "antiferromagnetic"}, "notes_on_the_results": {"notes": ["The conductivity isn't settled, since at 600 K the calculated widths of its phonons are on average 16.3% of their frequencies, counting none as over 100%, and we trust this perturbation theory only up to 8%. The fitted force constants give no imaginary phonon.", "The solution itself came to 1.90 W/(m K), as a mean over directions. That and the figures below may be far off, and count as no values. In our tests, crystals that were too anharmonic mostly came out at 0.4 to 0.9 times their measured conductivities, but CuI at 4 times. The force constants were fitted to the forces in 108 randomly displaced supercells, with Born charges found by perturbation theory with PBEsol+U, on the crystal as relaxed in that, with a U of 7 eV on Cu.", "By direction, the solution came to 1.45 W/(m K) along a, 2.17 along b and 2.06 along c.", "The heat capacity is 3.53 MJ/(m³ K). In displacements as large as classical thermal motion's, the cubic forces are 22% of the harmonic ones. The strongest bonds set that figure, which says little of a loosely held atom. Over all the modes, most of which carry little heat, the phonons' widths are on average 16.3% of their frequencies. Four-phonon collisions make 27% of the scattering of those that carry the heat.", "Half of the heat is carried by phonons below 85 cm⁻¹, and nine tenths below 291, in a spectrum that reaches 735. Half is carried by free paths of over 1.7 nm, in modes that hold 1.4% of the heat capacity. Half is carried by phonons that are faster than 3.0 km/s, and half by those that live longer than 0.55 ps. These medians follow whichever modes still carry the heat, so more scattering can raise them.", "By frequency, in steps of 50 cm⁻¹ from zero, the shares of the heat are 31, 28, 14, 7, 7, 4, 2, 2 and 1%, with 4% above 450. By branch, counted from the lowest at each wavevector, the first 6 carry 21, 27, 11, 8, 3 and 2%, and the other 33 together 28%.", "These are the 8 modes with the largest shares of the heat on this mesh of 630 wavevectors, each with its number of equivalent wavevectors, its frequency, speed and lifetime, and their joint share: branch 2 at q = (1/5, 0, 1/9), ×2, 44 cm⁻¹, 4.1 km/s, 11 ps, 2.8%; branch 2 at q = (1/5, 0, −1/9), ×2, 33 cm⁻¹, 4.3 km/s, 7.9 ps, 2.7%; branch 2 at q = (1/5, 0, 0), ×2, 24 cm⁻¹, 3.4 km/s, 13 ps, 2.7%; branch 2 at q = (0, 0, 1/9), ×2, 27 cm⁻¹, 3.5 km/s, 9.5 ps, 2.3%; branch 1 at q = (1/5, 0, 0), ×2, 21 cm⁻¹, 3.3 km/s, 11 ps, 2.2%; branch 1 at q = (0, 1/7, 0), ×2, 24 cm⁻¹, 3.0 km/s, 9.0 ps, 1.9%; branch 2 at q = (1/5, 1/7, 0), ×4, 47 cm⁻¹, 4.5 km/s, 2.4 ps, 1.7%; branch 3 at q = (0, 0, 1/9), ×2, 56 cm⁻¹, 7.2 km/s, 1.6 ps, 1.6%. The modes nearest Γ also stand for the longer waves that the mesh misses, so their shares, and those of the lowest frequencies, depend on the mesh. The four-phonon rates are sampled at random, so the lifetime and share of a mode that is scattered mostly that way can be far off.", "It would be 24% higher without four-phonon scattering, the same with one isotope of each element, and 1% lower by relaxation times, which treat every collision as resisting the flow. Tunnelling between modes gives 55% of it, or 1.1 W/(m K), which is left out of the shares of the heat above. Our own correction for the longest sound waves, which phono3py's mesh samples poorly, gives 6% of the conductivity. In grains of 100 nm, whose walls scatter every phonon, it is 1.83 W/(m K), or 96% as much. Of the heat in those grains, tunnelling aside, half is carried below 91 cm⁻¹ and nine tenths below 303, and the lowest three branches carry 56%. With the bulk crystal's tunnelling, the conductivity within such a grain is 1.36 W/(m K) along a, 2.13 along b and 1.98 along c. Tunnelling isn't calculated again for the mean values without four-phonon scattering, with one isotope of each element and in grains, but is held at 1.1 W/(m K).", "By the fitted force constants, the lowest optical mode at Γ is 92 cm⁻¹, moving the atoms mostly along a, with 91% of its kinetic energy on Ti (91% on Ti2); and the lowest mode of the waves that double the cell, at q = (0, 0, 1/2), is 21 cm⁻¹, with 91% of its kinetic energy on Ti (48% on Ti1 and 44% on Ti2). Under 40 cm⁻¹ the fit can be off by tens of cm⁻¹, and can hide a weak instability.", "At 600 K its phonons are strongly damped. Heat then also shifts their frequencies, which is left out, and can change the value by a third or more.", "A separate calculation of its harmonic spectrum, by frozen waves, found no imaginary mode at its own wavevectors.", "The remaining notes are on the crystal's structure and ground state.", "Without a U, the gap in r²SCAN of a compound with moments on an open d shell can be several times too narrow."]}, "run_times": {"this_property": ["Drawing of randomly displaced supercells: 2 s on 4 vCPUs (AMD EPYC).", "r²SCAN single point, 112 runs (spin-polarised): from 18 s (39 atoms, 12 k-points) to 58 s (39 atoms, 18 k-points) on 16 vCPUs, summing to 63 min.", "PBEsol+U single point, 4 runs (13 atoms, spin-polarised): from 12 s (48 k-points, light settings) to 19 s (64 k-points) on 4 vCPUs (AMD EPYC), summing to 60 s.", "PBEsol+U single point (13 atoms, 288 k-points, spin-polarised): 18 s on 16 vCPUs (AMD EPYC).", "PBEsol+U search for the lowest filling of the orbitals, 2 runs (13 atoms, 3×3×3 k-mesh, spin-polarised, light settings): 10 to 26 s each on 4 vCPUs (AMD EPYC).", "PBEsol+U relaxation (13 atoms, 64 k-points, spin-polarised, 7 steps): 12 s on 16 vCPUs (AMD EPYC).", "PBEsol+U single point with band energies, 3 runs (13 atoms, 288 k-points, spin-polarised): from 19 s (bands at 67 k-points) to 22 s (bands at 146 k-points) on 16 vCPUs (AMD EPYC), summing to 62 s.", "PBEsol+U DFPT permittivity and Born charges with their ground state (13 atoms, 120 k-points, 480-point k-mesh for the field's response in a reduced basis, spin-polarised): 4.7 min on 16 vCPUs (AMD EPYC).", "phono3py and FourPhonon, phonon Boltzmann transport with three-phonon scattering and randomly sampled four-phonon processes, after a fit of force constants to given forces (13 atoms, 630 three-phonon q-points): 6.7 min on 16 vCPUs (AMD EPYC).", "Together these used 20 vCPU-hours."]}}